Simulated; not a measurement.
{"formula": "C6H10CdCl4N2", "space_group": "P2_1/c", "property": "band gap under pressure", "method": {"name": "r²SCAN+rVV10, from cells of slightly less and more volume with the shape and atoms relaxed, at 0 K", "program": "dft", "known_error": "In our tests of r²SCAN on nine mostly stiff crystals without moments, the gap's dE/d ln V was on average 1.0 eV from the measured one and its dE/dP 7 meV per GPa, though a soft crystal's error per GPa can be many times that."}, "notes": ["Its molecules, chains or layers are only weakly bound to one another, so the modulus, and any slope per GPa, is rough.", "The remaining notes are on the crystal's structure and ground state.", "The gap in r²SCAN+rVV10 is typically 20 to 30% too narrow, by our tests."], "caution": "Some of these results are doubtful; see the notes after them.", "structure": {"cell": {"a": 10.398, "b": 7.354, "c": 7.246, "beta": 94.05}, "sites": [["N", "4e", 0.2376, 0.0348, 0.5696], ["H", "4e", 0.177, 0.552, 0.9916], ["H", "4e", 0.2102, 0.1682, 0.5386], ["H", "4e", 0.2235, 0.0182, 0.7095], ["H", "4e", 0.3356, 0.6892, 0.8257], ["H", "4e", 0.4327, 0.2156, 0.7382], ["Cd", "2a", 0, 0, 0], ["C", "4e", 0.3731, 0.0134, 0.5354], ["C", "4e", 0.4081, 0.6079, 0.9016], ["C", "4e", 0.4629, 0.1216, 0.6346], ["Cl", "4e", 0.0356, 0.6979, 0.8066], ["Cl", "4e", 0.2436, 0.0457, 1.0045]], "relaxed_in": "r²SCAN+rVV10", "starting_structure": "a measured one from the Crystallography Open Database"}, "values": {"gap_slope_with_pressure_meV_per_GPa": 22.4, "gap_slope_with_log_volume_eV": -0.55, "least_direct_gap_slope_with_log_volume_eV": -0.55, "hydrostatic_bulk_modulus_GPa": 24.5}, "ground_state": {"method": "r²SCAN+rVV10", "program": "dft", "energy_above_hull_meV_per_atom": 124, "band_gap_eV": 4.17, "magnetic_order": "none"}, "notes_on_the_results": {"notes": ["With 2% less and more volume (steps of 0.02 in ln V), and the shape and atoms relaxed, the pressure changes by +0.52 and −0.46 GPa, which is a bulk modulus of 24.5 GPa. Each 1% of volume changes a by 0.14%, b by 0.52% and c by 0.32%, and the angles too.", "The r²SCAN+rVV10 gap changes by +12 meV when squeezed and by −10 meV when stretched, so dE/d ln V is −0.55 eV and dE/dP is 22.4 meV per GPa.", "The gap stays direct, so the least direct gap has nearly the same slope.", "A slope of under 1 eV in the volume is within the method's error, so even its sign is unsure."]}, "run_times": {"this_property": ["r²SCAN+rVV10 relaxation in a fixed cell, 9 runs (46 atoms, 72 k-points): from 16 s (1 step) to 49 s (7 steps) on 16 vCPUs, summing to 4.6 min.", "r²SCAN+rVV10 single point with band energies, 3 runs (46 atoms, 24 k-points, bands at 38 k-points): 9 to 16 s each on 16 vCPUs (AMD EPYC), summing to 39 s.", "Together these used 85 vCPU-minutes."]}}